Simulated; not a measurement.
{"formula": "Hf2TiNi4Sb4", "space_group": "I-42m", "property": "orbital make-up of the electronic states", "method": {"name": "r²SCAN, with Löwdin's projections of the states", "program": "our DFT code", "known_error": "In our tests on 61 crystals, our DFT code and VASP agreed within 0.05 eV on a centre and 1 point on a share nine times in ten, but another choice of orbitals often changes a share by 10 to 60% of itself, and typically moves a centre by 0.1 eV, or by 0.3 for an early metal's d and 0.7 for a metal's p."}, "notes": ["Our DFT code projects the states on free atoms' orbitals, made orthogonal by Löwdin's method, and our own script averages over energy, so counts and shares are approximate.", "A shell's centre is the mean energy of the middle 80% of its filled states, over all its element's atoms, and its marks are the means around their 10% and 90% points. Its count includes its share of the bonds, so a formally empty shell has one too.", "Energies are from the valence-band top, and states are counted down to −12 eV, or −17 for Hf 5d, Ti 3d, Sb 5s and Sb 5p. A shell may have gaps between its marks, so its centre is a mean and needn't be a level. Weight in a distant band can pull a mark far out, and the centre too.", "The shares of the highest filled and the lowest empty state are means over any states that are degenerate with them. Those within 0.3 eV can differ, since a flatter band nearby can outweigh that state.", "The rest of the states lies in shells that aren't named, such as most elements' outer s, or in no orbital, as between the atoms. Most metals' empty p shells aren't projected on, so their neighbours' counts and shares take in part of that weight.", "These states are calculated without spin–orbit coupling, which would split Hf 5d and Sb 5p."], "caution": "The crystal's structure or ground state is in some doubt; see the notes after the results.", "values": {"filled_shells": {"Hf 5d": {"electrons_per_atom": 3.2, "centre_eV": -2.73, "lower_mark_eV": null, "upper_mark_eV": -0.5}, "Ti 3d": {"electrons_per_atom": 2.9, "centre_eV": -1.8, "lower_mark_eV": -4.4, "upper_mark_eV": -0.4}, "Ni 3d": {"electrons_per_atom": 8.9, "centre_eV": -2.15, "lower_mark_eV": -3.5, "upper_mark_eV": -1.1}, "Sb 5s": {"electrons_per_atom": 1.5, "centre_eV": -9.93, "lower_mark_eV": -10.9, "upper_mark_eV": -6.5}, "Sb 5p": {"electrons_per_atom": 3.7, "centre_eV": -3.31, "lower_mark_eV": -5.4, "upper_mark_eV": -0.8}}, "shares_within_0.3_eV_of_the_valence_band_top_percent": {"Hf 5d": 32, "Sb 5p": 24, "Ti 3d": 18, "Ni 3d": 18, "the rest": 7}, "shares_within_0.3_eV_of_the_conduction_band_bottom_percent": {"Ni 3d": 33, "Ti 3d": 25, "Hf 5d": 21, "Sb 5p": 15, "Sb 5s": 1, "the rest": 5}, "shares_of_the_highest_filled_state_percent": {"Sb 5p": 40, "Hf 5d": 36, "Ni 3d": 14, "Ti 3d": 1, "the rest": 9}, "shares_of_the_lowest_empty_state_percent": {"Ni 3d": 40, "Hf 5d": 28, "Sb 5p": 15, "Ti 3d": 12, "Sb 5s": 1, "the rest": 4}}, "structure": {"cell": {"a": 5.988, "c": 11.842}, "sites": [["Hf", "4d", 0, 0.5, 0.25], ["Ti", "2a", 0, 0, 0], ["Ni", "8i", 0.2344, 0.2344, 0.1264], ["Sb", "4c", 0, 0.5, 0], ["Sb", "4e", 0, 0, 0.2637]], "relaxed_in": "r²SCAN", "starting_structure": "a calculated one from the Open Quantum Materials Database"}, "ground_state": {"method": "r²SCAN", "program": "our DFT code", "energy_above_hull_meV_per_atom": 9, "magnetic_order": "none"}, "notes_on_the_results": {"notes": ["Part of Hf 5d lies far down, among the s bands, which pull its lower mark down to −7.1 eV, so that isn't given as a value.", "The remaining notes are on the crystal's structure and ground state.", "Without spin–orbit coupling, a narrow gap in r²SCAN of a compound of Sb, Te, Hg or Tl can be too wide as well as too narrow."]}, "run_times": {"this_property": ["Our DFT code, r²SCAN single point with density of states (11 atoms, 6×6×6 k-mesh, 11×11×11 k-mesh for the density of states): 43 s on 16 vCPUs (AMD EPYC)."]}}